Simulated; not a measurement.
{"formula": "KBaPdH3", "space_group": "P6_3/mmc", "property": "relaxed structure and formation energy", "method": {"name": "r²SCAN", "program": "dft", "known_error": "On compounds other than oxides and halides in our tests, it missed measured formation enthalpies by 0.06 eV per atom and volumes by 1.6% on average. Its competing phases and elements may have used any of our builds. Put on one zero, their energies agreed within 0.13 meV per atom in nine of ten, but about one magnetic run in fifty ended in another state."}, "notes": ["A learned potential took the relaxation's first steps, and DFT finished it. No distortion of lower symmetry was looked for, except any that an order of spins or orbitals brings, so the crystal may be unstable against one.", "The hull is built from a list of measured and predicted phases of these elements, in the same method. Most of those were relaxed by a learned potential and then loosely by DFT, which in a few left the potential's cell as it was.", "In our tests the cohesive energies of 22 transition metals missed by 0.4 eV per atom on average, and a compound carries its elements' errors in proportion.", "The formation energy leaves out zero-point energy, which matters with so much hydrogen.", "The formation energy is relative to bcc K, bcc Ba, fcc Pd (ferromagnetic in r²SCAN, unlike the real metal; the moments lower that metal by about 10 meV per Pd atom) and H₂ molecules.", "Our list of phases has no other structure of this formula, so none was compared.", "The gap in r²SCAN is typically 20 to 30% too narrow, by our tests."], "structure": {"cell": {"a": 6.4, "c": 6.262}, "sites": [["K", "2a", 0, 0, 0], ["Ba", "2c", "1/3", "2/3", 0.25], ["Pd", "2d", "1/3", "2/3", 0.75], ["H", "6h", 0.8196, 0.6392, 0.25]], "relaxed_in": "r²SCAN", "before_relaxation": {"source": "a calculated one from the Alexandria database", "space_group": "P6_3/mmc", "cell": {"a": 6.371, "c": 6.408}, "sites": [["K", "2a", 0, 0, 0], ["Ba", "2c", "1/3", "2/3", 0.25], ["Pd", "2d", "1/3", "2/3", 0.75], ["H", "6h", 0.8216, 0.6432, 0.25]]}}, "values": {"formation_energy_eV_per_atom": -0.45, "energy_above_hull_meV_per_atom": 50, "cohesive_energy_eV_per_atom": 2.78, "band_gap_eV": 1.75, "gap_is_direct": false, "least_direct_gap_eV": 2.25, "density_g_per_cm3": 4.27, "volume_Å3_per_atom": 18.51, "magnetic_order": "none", "dimensions_of_bonding": 3, "is_polar": false, "nearest_neighbours_Å": {"Pd–H": 1.7, "K–H": 2.54, "Ba–Pd": 3.13}, "neighbours": {"K": "6 H at 2.54 Å [KH₆ octahedron, angles 86 to 94°]", "Ba": "2 Pd at 3.13 Å (Pd–Ba–Pd 180°) and 6 H at 3.20 Å", "Pd": "3 H at 1.70 Å and 2 Ba at 3.13 Å (Ba–Pd–Ba 180°) [PdH₃ trigonal plane]", "H": "1 Pd at 1.70 Å, 2 K at 2.54 Å and 2 Ba at 3.20 Å"}, "shortest_distances_of_other_pairs_Å": {"K–K": 3.13}, "lowest_mixture_of_other_formulas": [{"formula": "Ba2PdH4", "space_group": "Pnma", "share_of_atoms": 0.467, "formation_energy_eV_per_atom": -0.629, "structure_is_from": "the Materials Project"}, {"formula": "K3PdH5", "space_group": "P4/mbm", "share_of_atoms": 0.3, "formation_energy_eV_per_atom": -0.342, "structure_is_from": "the Materials Project"}, {"formula": "KH", "space_group": "Fm-3m", "share_of_atoms": 0.133, "formation_energy_eV_per_atom": -0.292, "structure_is_from": "the Materials Project"}, {"formula": "BaPd2", "space_group": "Fd-3m", "share_of_atoms": 0.1, "formation_energy_eV_per_atom": -0.648, "structure_is_from": "the Materials Project"}], "energy_above_that_mixture_meV_per_atom": 50}, "notes_on_the_results": {"notes": ["Through its 6 H, Ba shares edges with 3 Pd, and corners with 6 Ba (Ba–H–Ba 175°). Through its 3 H, Pd shares edges with 3 Ba. That count leaves out K.", "No moments survive from a start with parallel spins.", "The band gap is indirect, from K to a point near k = (0, 0, 0.38). The least direct gap lies at a point near k = (0.49, 0, 0.44). Here k is in the reciprocal axes of the conventional cell."]}, "run_times": {"relaxation_and_ground_state": ["The learned potential PET-MAD, first guess at the structure, which DFT may not use (12 atoms): 14 s on 4 vCPUs (Intel Xeon).", "r²SCAN single point, 2 runs (12 atoms): 9 s (4×4×4 k-mesh, spin-polarised) and 11 s (6×6×6 k-mesh) on 4 vCPUs (Intel Xeon).", "r²SCAN relaxation (12 atoms, 4×4×4 k-mesh, 5 steps): 11 s on 4 vCPUs (Intel Xeon).", "r²SCAN single point with band energies, 3 runs (12 atoms, 4×4×4 k-mesh): from 11 s (bands at 36 k-points) to 20 s (bands at 47 k-points) on 4 vCPUs (Intel Xeon), summing to 46 s.", "Together these used 6.1 vCPU-minutes."]}}